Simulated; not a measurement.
{"formula": "Mg2TaRh5B2", "space_group": "P4/mbm", "property": "orbital make-up of the electronic states", "method": {"name": "r²SCAN, with Löwdin's projections of the states", "program": "our DFT code", "known_error": "In our tests on 61 crystals, our DFT code and VASP agreed within 0.05 eV on a centre and 1 point on a share nine times in ten, but another choice of orbitals often changes a share by 10 to 60% of itself, and typically moves a centre by 0.1 eV, or by 0.3 for an early metal's d and 0.7 for a metal's p."}, "notes": ["Our DFT code projects the states on free atoms' orbitals, made orthogonal by Löwdin's method, and our own script averages over energy, so counts and shares are approximate.", "A shell's centre is the mean energy of the middle 80% of its filled states, over all its element's atoms, and its marks are the means around their 10% and 90% points. Its count includes its share of the bonds, so a formally empty shell has one too.", "Energies are from the Fermi level, and states are counted down to −12 eV, or −17 for Ta 5d and B 2p. A shell may have gaps between its marks, so its centre is a mean and needn't be a level. Weight in a distant band can pull a mark far out, and the centre too.", "Densities of states are of both spins, and are converged to about 5%, except beside narrow peaks and in dips. Those at the Fermi level are averaged over about 0.1 eV, so beside a steep edge they take in its tail.", "The rest of the states lies in shells that aren't named, such as most elements' outer s, or in no orbital, as between the atoms. Most metals' empty p shells aren't projected on, so their neighbours' counts and shares take in part of that weight.", "These states are calculated without spin–orbit coupling, which would split Ta 5d."], "values": {"filled_shells": {"Ta 5d": {"electrons_per_atom": 3.8, "centre_eV": -3.73, "lower_mark_eV": -5.7, "upper_mark_eV": -1.1}, "Rh 4d": {"electrons_per_atom": 8.3, "centre_eV": -3.44, "lower_mark_eV": -5.9, "upper_mark_eV": -1.6}, "B 2p": {"electrons_per_atom": 2.5, "centre_eV": -4.85, "lower_mark_eV": -6.8, "upper_mark_eV": -1.5}}, "states_at_the_fermi_level_per_eV_per_atom": 0.24, "mean_states_per_eV_per_atom_in_ranges_from_the_fermi_level": {"−1.5 to 0 eV": 0.35, "−0.3 to 0 eV": 0.16, "0 to 0.3 eV": 0.37, "0 to 1.5 eV": 0.51}, "shares_at_the_fermi_level_percent": {"Rh 4d": 62, "B 2p": 14, "Ta 5d": 10, "the rest": 15}, "states_at_the_fermi_level_per_eV_per_atom_of_its_element": {"Ta 5d": 0.23, "Rh 4d": 0.29, "B 2p": 0.16}}, "structure": {"cell": {"a": 9.442, "c": 2.984}, "sites": [["Mg", "4g", 0.1762, 0.6762, 0], ["Ta", "2a", 0, 0, 0], ["Rh", "2c", 0, 0.5, 0.5], ["Rh", "8j", 0.0718, 0.2182, 0.5], ["B", "4g", 0.3795, 0.8795, 0]], "relaxed_in": "r²SCAN", "starting_structure": "a calculated one from the Alexandria database"}, "ground_state": {"method": "r²SCAN", "program": "our DFT code", "energy_above_hull_meV_per_atom": 29, "magnetic_order": "none"}, "notes_on_the_results": {"notes": ["Within 1.5 eV of the Fermi level the density of states, per eV and atom and averaged over about 0.1 eV, is highest (0.82) at the lower end of that range. Within 1.5 eV of the Fermi level it is lowest (0.15) at −0.15 eV."]}, "run_times": {"this_property": ["Our DFT code, r²SCAN single point with density of states (20 atoms, 192 k-points, 1,078-point k-mesh for the density of states): 26 s on 16 vCPUs (AMD EPYC)."]}}